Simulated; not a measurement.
{"formula": "Ba2NiPtO6", "space_group": "Fm-3m", "property": "band gap", "method": {"name": "HSE06, without phonons or spin–orbit coupling", "program": "The DFT code, with its own PAW data", "known_error": "In our tests on 44 magnetic insulators of 3d metals, HSE06 missed the measured gap, mostly an edge of absorption, by 0.7 eV on average, and was usually too wide."}, "notes": ["HSE06 with spin–orbit coupling isn't set up here for magnets.", "Spin–orbit coupling, which is left out, may change this gap.", "The remaining notes are on the crystal's structure and ground state.", "The magnetic orders were compared without spin–orbit coupling, which is strong on Pt, and can change which is lowest.", "r²SCAN+U can choose the wrong magnetic order, or give one to a crystal that really has none."], "caution": "Some of these results are doubtful; see the notes after them.", "values": {"band_gap_eV": 0.45, "gap_type": null, "least_direct_gap_eV": null, "band_gap_with_spin_orbit_eV": null, "sizes_of_the_largest_moments_within_atomic_spheres_μB": {"Ni": 1.78, "Pt": 0.77, "O": 0.21}}, "structure": {"cell": {"a": 8.066}, "sites": [["Ba", "8c", 0.25, 0.25, 0.25], ["Ni", "4a", 0, 0, 0], ["Pt", "4b", 0.5, 0.5, 0.5], ["O", "24e", 0.2567, 0, 0]], "relaxed_in": "r²SCAN+U (U = 2.4 eV on Ni)", "starting_structure": "a calculated one from the Alexandria database"}, "ground_state": {"method": "r²SCAN+U", "program": "dft", "energy_above_hull_meV_per_atom": 64, "band_gap_eV": 0.0, "band_gap_with_spin_orbit_eV": 0.0, "magnetic_order": "ferromagnetic"}, "notes_on_the_results": {"notes": ["By itself the majority spin has a gap of 3.04 eV, and the minority spin one of 0.45.", "The band edges were sought over the whole zone, but the least direct gap wasn't.", "HSE06's state is the lowest that the DFT code found in a search among other orbitals, spin states and valences, in the ground state's cell and magnetic order.", "It lies 15 meV per atom below the state that HSE06 reaches without a search, which has no gap.", "Its electrons have less symmetry than the structure, which wasn't relaxed in that state.", "A distortion would probably widen the gap.", "The search can miss a lower state, and doesn't try orders of the charges or orbitals that need a larger cell.", "The gap is from a k-mesh of 125 points, and changes by under 1% on one of 343.", "HSE06 can hold up moments and open a false gap in a compound of a 4d or 5d metal that is really a metal, as many ruthenates and molybdates are.", "The remaining notes are on the crystal's structure and ground state.", "The crystal comes out as a metal with its U, which suits insulators: a U favours moments, and an order of charges or orbitals that would open a gap can be missed."]}, "run_times": {"this_property": ["HSE06 single point (10 atoms, 5×5×5 k-mesh, spin-polarised): 45 s on 16 vCPUs (Intel Xeon).", "HSE06 search for a lower state of the electrons (10 atoms, 5×5×5 k-mesh, spin-polarised): 38 min on 16 vCPUs (Intel Xeon).", "HSE06 single point with a search for the band edges (10 atoms, 5×5×5 k-mesh, spin-polarised): 67 s on 16 vCPUs (Intel Xeon).", "HSE06 single point with a search for the band edges, on a denser k-mesh (10 atoms, 7×7×7 k-mesh, spin-polarised): 2.9 min on 16 vCPUs (Intel Xeon).", "Together these used 12 vCPU-hours."]}}